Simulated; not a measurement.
{"formula": "Sc6Co2Cu", "space_group": "Immm", "property": "magnetic moments under pressure", "method": {"name": "r²SCAN, from cells of slightly less and more volume with the shape and atoms relaxed, at 0 K", "program": "dft", "known_error": "In our tests of r²SCAN on three strongly magnetic metals, the net moment's fall with pressure was within 12% of the measured one in two of them, but three times too small in YFe₂, and in 29 crystals whose d ln m/d ln V was 1 or more, another meta-GGA found no magnetic order in half, and typically differed by a factor of two in the rest."}, "notes": ["The remaining notes are on the crystal's structure and ground state.", "r²SCAN puts the magnetic metals Cr, Fe and Co too low in energy beside many of their compounds, so one that has been made can seem unstable, most of all where that element is among its competing phases.", "r²SCAN can give a metal moments that are too large, or that the real one lacks, and can choose the wrong order."], "caution": "The crystal's structure or ground state is in some doubt; see the notes after the results.", "structure": {"cell": {"a": 8.717, "b": 8.668, "c": 9.067}, "sites": [["Sc", "8l", 0, 0.19, 0.1716], ["Sc", "8m", 0.3074, 0, 0.2453], ["Sc", "8n", 0.321, 0.2756, 0], ["Co", "4e", 0.1674, 0, 0], ["Co", "4i", 0, 0, 0.379], ["Cu", "2b", 0, 0.5, 0.5], ["Cu", "2d", 0.5, 0, 0.5]], "relaxed_in": "r²SCAN", "starting_structure": "a calculated one from the Alexandria database"}, "values": {"log_moment_slope_with_log_volume": 5.83, "hydrostatic_bulk_modulus_GPa": 74.3}, "ground_state": {"method": "r²SCAN", "program": "dft", "energy_above_hull_meV_per_atom": 53, "magnetic_order": "antiferromagnetic", "kind_of_order_is_decided_in_this_method": false}, "notes_on_the_results": {"notes": ["With 2% less and more volume (steps of 0.02 in ln V), and the shape and atoms relaxed, in the same magnetic order, the pressure changes by +1.55 and −1.43 GPa, which is a bulk modulus of 74.3 GPa. Each 1% of volume changes a by 0.35%, b by 0.31% and c by 0.34%.", "The integral of the spin density's size, which is 0.30 μB per atom, changes by −12.04% when squeezed and by +11.28% when stretched, so d ln m/d ln V is 5.83.", "The remaining notes are on the crystal's structure and ground state.", "The magnetic order is undecided, since the lowest states are too close to rank with confidence."]}, "run_times": {"this_property": ["r²SCAN relaxation in a fixed cell, 6 runs (36 atoms, 128 k-points, spin-polarised): from 4.2 min (2 steps) to 14 min (4 steps) on 16 vCPUs (Intel Xeon), summing to 55 min."]}}